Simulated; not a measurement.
{"formula": "SmAsO4", "space_group": "I4_1/amd", "property": "Seebeck coefficient against doping and temperature", "of": {"carriers": "holes"}, "method": {"name": "Boltzmann equation at a constant relaxation time, on r²SCAN's bands with spin–orbit coupling", "program": "VASP 6.6.1 and BoltzTraP2 26.3.1", "known_error": "In our only tests with gaps over 1 eV in r²SCAN, on three oxides and TiCoSb, whose gaps reach 2.2 eV, it fell short of all 14 measured coefficients, typically by a third."}, "notes": ["The bands are VASP's, with its own PAW files, since our DFT code can't give spin–orbit coupling with the PAW files that we made to hold 4f in the core. So their gap without the coupling can differ from the ground state's.", "BoltzTraP2 interpolated the bands from 122 k-points that symmetry leaves distinct, and misses further points near the edges by about 1 meV.", "Each mass is that of one parabolic band with as many holes and the same conductivity or Seebeck coefficient.", "The values without an axis are for grains of all orientations side by side.", "While one sign of carrier conducts, the coefficient depends on how the relaxation time changes with energy, and not on its length. The second set of values has scattering in proportion to the density of states, which in doped crystals missed measurements by more, nearly always falling short, and sometimes had the wrong sign.", "Doping only moves the Fermi level in the static crystal's bands, which is crude at 10²¹ per cm³. Phonon drag and polarons are left out, and whether the crystal can be so doped or so heated isn't calculated.", "The remaining notes are on the crystal's structure and ground state.", "Sm is calculated as trivalent, with its 4f electrons held in the core, so their moment and levels are left out. Its PAW file is pslibrary's, regenerated with an added f projector that was set by agreement with VASP.", "Sm's empty 4f level may really lie below the conduction band, and narrow the gap.", "The gap in r²SCAN is usually too narrow, unless a real 4f level lies inside it."], "caution": "Some of these results are doubtful; see the notes after them.", "structure": {"origin_choice": 2, "cell": {"a": 7.204, "c": 6.389}, "sites": [["Sm", "4a", 0, 0.75, 0.125], ["As", "4b", 0, 0.25, 0.375], ["O", "16h", 0, 0.0706, 0.2048]], "relaxed_in": "r²SCAN", "starting_structure": "a calculated one from the Materials Project"}, "values": {"net_doping_per_cm3": [1e+18, 1e+19, 1e+20, 1e+21], "seebeck_coefficient_microvolt_per_K": {"300 K": [779, 581, 383, 188], "600 K": [846, 647, 449, 252], "900 K": [877, 678, 480, 282]}, "seebeck_coefficient_with_scattering_by_density_of_states_microvolt_per_K": {"300 K": [728, 530, 336, 158], "600 K": [813, 615, 417, 223], "900 K": [852, 654, 456, 259]}, "seebeck_coefficient_by_axis_microvolt_per_K": {"a": {"300 K": [771, 573, 375, 180], "600 K": [836, 638, 439, 242], "900 K": [869, 670, 472, 274]}, "c": {"300 K": [814, 616, 418, 220], "600 K": [875, 677, 478, 279], "900 K": [898, 699, 501, 301]}}, "conductivity_over_relaxation_time_1e18_per_ohm_m_s": {"300 K": [0.0092, 0.092, 0.92, 9.2], "600 K": [0.0086, 0.086, 0.86, 8.5], "900 K": [0.0077, 0.077, 0.76, 7.5]}, "conductivity_over_relaxation_time_by_axis_1e18_per_ohm_m_s": {"a": {"300 K": [0.011, 0.11, 1.1, 11], "600 K": [0.0097, 0.097, 0.97, 9.4], "900 K": [0.0083, 0.083, 0.83, 8.1]}, "c": {"300 K": [0.0052, 0.052, 0.53, 5.8], "600 K": [0.0064, 0.064, 0.64, 6.6], "900 K": [0.0064, 0.064, 0.64, 6.4]}}, "fermi_level_below_the_valence_band_top_eV": {"300 K": [-0.17, -0.11, -0.05, 0.03], "600 K": [-0.39, -0.27, -0.15, -0.02], "900 K": [-0.63, -0.45, -0.27, -0.08]}, "conductivity_mass_in_electron_masses": {"300 K": [3.1, 3.1, 3.1, 3.0], "600 K": [3.3, 3.3, 3.3, 3.3], "900 K": [3.7, 3.7, 3.7, 3.8]}, "seebeck_mass_in_electron_masses": {"300 K": [9.1, 9.1, 9.1, 8.7], "600 K": [7.6, 7.6, 7.6, 7.4], "900 K": [6.5, 6.5, 6.5, 6.3]}, "highest_power_factor_over_relaxation_time_1e10_W_per_m_K2_s": {"300 K": 33, "600 K": 54, "900 K": 60}, "doping_at_that_power_factor_per_cm3": {"300 K": 1e+21, "600 K": 1e+21, "900 K": 1e+21}, "seebeck_coefficient_at_that_power_factor_microvolt_per_K": {"300 K": 188, "600 K": 252, "900 K": 282}, "gap_of_these_bands_eV": 4.78}, "ground_state": {"method": "r²SCAN", "program": "our DFT code", "energy_above_hull_meV_per_atom": 0, "magnetic_order_without_4f_moments": "none"}, "notes_on_the_results": {"notes": ["The bands have a gap of 4.78 eV, against a gap of 4.79 eV without spin–orbit coupling. The 4f electrons of Sm are held in the core. That leaves out their moments, which would scatter the carriers, and their levels, which may lie in the gap and trap them.", "Within 0.3 eV of their top, the valence bands have maxima at Γ (one valley) and at a point near k = (0, 0, 0.4) (2 valleys, 0.08 eV lower). Here k is in the reciprocal axes of the conventional cell. Valleys with a barrier of under 15 meV between them count as one.", "The highest power factor is sought among the dopings of 10¹⁷ to 10²¹ per cm³ that give the coefficient the carriers' own sign, and leave the Fermi level within 0.5 eV of the gap. At 300, 600 and 900 K it is still rising at one of those limits."]}, "run_times": {"this_property": ["VASP, r²SCAN single point, 2 runs (12 atoms): 36 s (3×3×3 k-mesh, light settings) and 85 s (5×5×5 k-mesh) on 4 vCPUs (AMD EPYC).", "VASP, r²SCAN single point with band energies (12 atoms, 4×4×4 k-mesh, bands at 97 k-points): 4.9 min on 4 vCPUs (AMD EPYC).", "VASP, r²SCAN+SOC single point with band energies, 3 runs (12 atoms, 4×4×4 k-mesh): from 6.3 min (bands at 30 k-points) to 15 min (bands at 98 k-points) on 16 vCPUs, summing to 31 min.", "BoltzTraP2, band interpolation and Boltzmann transport (12 atoms, 12 bands, 122 irreducible k-points): 4 s on 4 vCPUs (AMD EPYC).", "BoltzTraP2, band interpolation and search for valleys (12 atoms, 12 bands, 122 irreducible k-points): 2 s on 4 vCPUs (AMD EPYC).", "Together these used 8.7 vCPU-hours."]}}